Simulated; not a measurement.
{"formula": "RaSrSiS4", "space_group": "P2_1/m", "property": "refractive index and optical absorption", "method": {"name": "r²SCAN+rVV10 by independent particles, moved to HSE06's gap, without excitons, local fields, phonons or spin–orbit coupling", "program": "dft", "known_error": "In our tests on 54 crystals with direct gaps over 1.2 eV, it missed the refractive index measured below the gap by 3% on average, while Abbe numbers were about a quarter too high, and absorption near the edge was often only half the measured."}, "notes": ["Coordinates of k are in the reciprocal axes of the conventional cell.", "The remaining notes are on the crystal's structure and ground state.", "Nearly all the compounds of Ra from which the hull is built are copies of like elements' compounds, so a missing competing phase is likelier than usual.", "The gap in r²SCAN+rVV10 is typically 20 to 30% too narrow, by our tests."], "values": {"refractive_index_at_long_wavelengths": 2.14, "electronic_permittivity": 4.59, "refractive_index_at_589_nm": 2.21, "refractive_index_at_589_nm_by_polarisation": {"along b": 2.2, "nearly perpendicular to the bc plane": 2.2, "at 10° from c": 2.24}, "birefringence_at_long_wavelengths": 0.042, "birefringence_at_589_nm": 0.046, "abbe_number": 24, "onset_of_direct_absorption_at_1_per_μm_eV": 4.53, "onset_above_band_gap_eV": 0.31, "onset_of_direct_absorption_at_10_per_μm_eV": 4.93, "direct_absorption_at_589_nm_per_μm": 0, "efficiency_of_an_ideal_solar_cell_0.5_μm_thick_by_direct_absorption_percent": 0.0}, "structure": {"cell": {"a": 6.489, "b": 6.751, "c": 8.856, "beta": 109.45}, "sites": [["Ra", "2e", 0.2031, 0.25, 0.4181], ["Sr", "2e", 0.2856, 0.25, 0.9578], ["Si", "2e", 0.7014, 0.25, 0.7999], ["S", "2e", 0.8747, 0.25, 0.0489], ["S", "2e", 0.9043, 0.25, 0.6544], ["S", "4f", 0.4921, 0.5001, 0.7466]], "relaxed_in": "r²SCAN+rVV10", "starting_structure": "a guess, made by putting other elements into another crystal's structure, with its cell estimated from like compounds, by learned potentials and a fit to DFT's volumes"}, "ground_state": {"method": "r²SCAN+rVV10", "program": "dft", "energy_above_hull_meV_per_atom": 0, "magnetic_order": "none"}, "notes_on_the_results": {"notes": ["Every transition is moved up by 0.62 eV, which makes the least direct gap 4.26 eV, as in HSE06. The band gap in HSE06 is 4.23 eV, and without phonons nothing is absorbed between the two.", "The transition across r²SCAN+rVV10's least direct gap, at a point near k = (0.34, 0, 0.05), is weak: its Kane energy 2|p|²/m is 0.20 eV, as a mean over polarisations. The first transition at that point whose mean Kane energy is 1 eV or more lies 0.94 eV higher.", "Some polarisation reaches 1 per μm at 4.39 eV, and at 4.69 eV all of them do, a spread of 0.30 eV. The first polarisation lies along b and the last perpendicular to the bc plane, 90° apart.", "Up to 11 eV, the mean ε₂, smoothed by 0.1 eV, has a peak of 8.6 at 8.3 eV.", "The onsets share the error of HSE06's gap. In our tests on crystals other than halides to which it gave 4 to 6 eV, HSE06 missed 14 measured band gaps by 0.4 eV on average, nearly always too narrow, and 28 edges of absorption by as much, either way."]}, "run_times": {"this_property": ["HSE06 single point with band energies (14 atoms, 18 k-points, bands at 10 k-points): 27 s on 16 vCPUs (Intel Xeon).", "r²SCAN+rVV10 single point with independent-particle optics, 2 runs (14 atoms, 48 k-points): 63 s (1 k-point for the optics, 53 empty bands) and 14 min (87 empty bands, k·p interpolation between the k-points) on 4 vCPUs (Intel Xeon).", "Together these used 68 vCPU-minutes."]}}